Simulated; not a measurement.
{"material": "NiSi₂ on AlP(001)", "family": "semiconductors under one contact", "design": {"semiconductor": "AlP", "face": "(001)", "contact": "NiSi2"}, "name": "NiSi₂ on AlP(001)", "semiconductor": "AlP", "semiconductor_face": "(001)", "contact": "NiSi2", "contact_structure": "fluorite type", "contact_space_group": "Fm-3m", "spin": "none, so any magnetic order is left out", "terminating_element": null, "segregated_element": null, "method": "Periodic cells of alternating semiconductor and contact, each with two interfaces and its own orientation of the contact, which takes the strain. The learned potential PET-MAD chose each cell's endings and arrangement. Our DFT code then relaxed all but the semiconductor's middle in r²SCAN (PAW, 480 eV). A barrier joins r²SCAN's Fermi level to the bulk's HSE06 band edges through the electrostatic potential in that middle, with spin–orbit coupling in the valence edge. It and the interface energy are means of the cell's two interfaces. The interface energy is against the bulk semiconductor and the strained contact, whose strain energy is the learned potential's, at the chemical potentials given, which are in the middle of any range that is left free, and against the pure element for any added atoms. That with no reservoir has each cell at the potentials that favour it least, of those that the two crystals allow. A relaxation has settled once its forces are under 0.12 eV/Å and the next step promises under 0.03 eV, or once they are under 0.35 eV/Å and two steps have gained under 0.03 eV.", "check_against_measurements": {"summary": "The calculated electron barriers were compared with 84 published values, for cleanly laid metals and a few silicides on 16 semiconductors, and their difference between two semiconductors under one contact was 0.42 eV off (root mean square), or 0.38 eV without two partly finished cases. Diamond, SiC, GaN and ZnO were then set aside, as their barriers had been 0.6 to 1.2 eV off in separate checks of changing the contact, and on the other eleven it was 0.30 eV off, against 0.58 eV for predicting none, with barriers that were 0.16 eV too low on average, and nearly 0.4 eV on ZnS, ZnTe and CdTe. The difference between two contacts on one III–V crystal was worse than predicting none, and so was that between two nitrides or other such compounds on Si or Ge. On Ge, counting a later comparison, six of the seven contacts that were calculated under 0.35 eV measure 0.49 to 0.60. The ordered alloys, InAs, GaSb, AlSb, AlP, BP, BAs, BeTe, CdSe, the polar faces of CdS, compound contacts on any of these but Si and Ge, hole barriers, interface energies and the effect of changing the face are unchecked.", "properties": {"electron barrier": {"bar": "missed, with an error in a change of 0.42 eV, against a bar of 0.40 and 1.50 for predicting no change, once two partly finished cases are counted", "least_change_taken_as_resolved": "0.45 eV"}}, "failed": {"a barrier's change between two contacts on one III–V crystal": "an error in a change of 0.22 eV, against a bar of 0.40 and 0.17 for predicting no change", "a barrier's change between two nitrides or other such compounds on Si or Ge": "an error in a change of 0.36 eV, against a bar of 0.40 and 0.26 for predicting no change"}}, "notes": ["with one cell, the barrier is that of the arrangement found, and another search could give a different one", "every interface is clean and at 0 K; the search lets the outer 3 to 4 Å of each crystal mix, which for a reactive metal can take up most or all of the contact, as that may be only 11 Å thick", "the search is short and can miss the lowest arrangement, and the barriers have no image lowering or band bending", "the k-mesh is shifted to leave out the zone's centre, so states at a band's very edge aren't sampled; a negative barrier means that the Fermi level lies in the band, and its size is rough", "VASP supplied the band edges' small steps from the k-mesh to the true extrema, and the spin–orbit shift"], "caution": "Some of these results are doubtful; see the notes after them.", "electron_barrier_eV": 1.14, "hole_barrier_eV": 1.11, "hse06_band_gap_eV": 2.26, "interface_energy_J_per_m2": 0.53, "interface_energy_with_no_reservoir_J_per_m2": 1.21, "values_are": "means over the cells", "cells_without_a_result": 0, "barrier_standard_error_eV": 0.14, "barrier_standard_error_is": "from the 0.14 eV by which such a contact's cells usually scatter", "chemical_potentials_against_the_elements_eV": {"Al": -0.75, "P": -0.75, "Ni": -0.53, "Si": -0.26}, "cells": [{"contact_face": "(100)", "contact_strains_percent": [1.6, 1.6], "area_angstrom2": 59.9, "formula": "Al32Ni24P36Si40", "electron_barrier_eV": 1.14, "hole_barrier_eV": 1.11, "interface_energy_J_per_m2": 0.53, "k_mesh": [4, 4, 1], "largest_force_eV_per_angstrom": 0.034, "relaxation_settled": true, "thickest_mixed_layer_angstrom": 0.0, "contact_atoms": 64, "contact_atoms_over_3.6_angstrom_from_the_semiconductors": 48, "structure_from_the_learned_potential": {"lattice_angstrom": [[7.738, 0.0, 0.0], [0.0, 7.738, 0.0], [0.009, -0.024, 37.396]], "species": ["Ni", "Ni", "Ni", "Ni", "Si", "Si", "Si", "Si", "Si", "Si", "Si", "Si", "Ni", "Ni", "Ni", "Ni", "P", "P", "P", "P", "Al", "Al", "Al", "Al", "P", "P", "P", "P", "Al", "Al", "Al", "Al", "P", "P", "P", "P", "Al", "Al", "Al", "Al", "P", "P", "P", "P", "Al", "Al", "Al", "Al", "P", "P", "P", "P", "Al", "Al", "Al", "Al", "P", "P", "P", "P", "Al", "Al", "Al", "Al", "P", "P", "P", "P", "Al", "Al", "Al", "Al", "P", "P", "P", "P", "Al", "Al", "Al", "Al", "P", "P", "P", "P", "Ni", "Ni", "Ni", "Ni", "Si", "Si", "Si", "Si", "Si", "Si", "Si", "Si", "Ni", "Ni", "Ni", "Ni", "Si", "Si", "Si", "Si", "Si", "Si", "Si", "Si", "Ni", "Ni", "Ni", "Ni", "Si", "Si", "Si", "Si", "Si", "Si", "Si", "Si", "Ni", "Ni", "Ni", "Ni", "Si", "Si", "Si", "Si", "Si", "Si", "Si", "Si"], "cartesian_positions_angstrom": [[1.932, 5.813, -14.096], [5.801, 5.813, -14.096], [1.932, 1.943, -14.096], [5.801, 1.943, -14.096], [1.932, 7.747, -12.714], [1.932, 3.878, -12.714], [5.801, 7.747, -12.714], [5.801, 3.878, -12.714], [3.868, 5.808, -12.717], [-0.002, 5.808, -12.717], [3.868, 1.939, -12.717], [-0.002, 1.939, -12.717], [3.866, 3.874, -11.53], [-0.003, 3.874, -11.53], [3.866, 7.743, -11.53], [-0.003, 7.743, -11.53], [3.868, 5.81, -10.256], [-0.001, 5.81, -10.256], [-0.001, 1.941, -10.256], [3.869, 1.941, -10.256], [5.804, 5.804, -8.906], [1.934, 5.804, -8.906], [5.804, 1.934, -8.906], [1.934, 1.934, -8.907], [1.935, 0.001, -7.534], [5.805, 0.001, -7.534], [5.805, 3.87, -7.534], [1.935, 3.87, -7.534], [3.87, 3.87, -6.164], [3.87, 0.0, -6.164], [0.001, 3.87, -6.164], [0.001, 0.0, -6.164], [3.869, 5.804, -4.788], [3.869, 1.935, -4.788], [0.0, 5.804, -4.788], [0.0, 1.935, -4.788], [5.804, 1.935, -3.42], [5.804, 5.804, -3.42], [1.935, 1.935, -3.42], [1.935, 5.804, -3.42], [5.804, 3.869, -2.052], [5.804, 0.0, -2.052], [1.935, 3.869, -2.052], [1.935, 0.0, -2.052], [0.0, 0.0, -0.684], [0.0, 3.869, -0.684], [3.869, 0.0, -0.684], [3.869, 3.869, -0.684], [0.0, 1.935, 0.684], [0.0, 5.804, 0.684], [3.869, 1.935, 0.684], [3.869, 5.804, 0.684], [1.935, 5.804, 2.052], [1.935, 1.935, 2.052], [5.804, 5.804, 2.052], [5.804, 1.935, 2.052], [1.935, 0.0, 3.42], [1.935, 3.869, 3.42], [5.804, 0.0, 3.42], [5.804, 3.869, 3.42], [3.869, 3.869, 4.788], [3.869, 0.0, 4.788], [7.738, 3.869, 4.788], [7.738, 0.0, 4.788], [3.869, 5.803, 6.156], [3.869, 1.934, 6.156], [7.738, 5.803, 6.159], [7.738, 1.935, 6.159], [5.802, 1.933, 7.533], [1.936, 1.933, 7.532], [1.936, 5.803, 7.533], [5.802, 5.803, 7.534], [5.804, 3.867, 8.901], [1.932, 3.867, 8.901], [1.932, 7.737, 8.902], [5.804, -0.001, 8.902], [3.868, 3.871, 10.274], [3.868, 0.001, 10.275], [7.737, 0.001, 10.277], [-0.001, 3.871, 10.276], [3.871, 1.935, 11.623], [3.871, 5.804, 11.623], [0.002, 1.935, 11.624], [0.002, 5.804, 11.624], [5.804, 1.931, 12.898], [1.935, 5.8, 12.898], [1.935, 1.931, 12.898], [5.804, 5.8, 12.898], [1.935, 3.865, 14.08], [5.805, 3.865, 14.08], [1.935, 7.734, 14.08], [5.805, 7.734, 14.08], [0.002, 1.926, 14.083], [0.002, 5.796, 14.083], [3.871, 1.926, 14.083], [3.871, 5.796, 14.083], [0.002, 3.858, 15.465], [0.002, 7.727, 15.465], [3.871, 3.858, 15.465], [3.871, 7.727, 15.465], [3.873, 5.794, 16.757], [3.873, 1.924, 16.757], [0.004, 5.794, 16.757], [0.004, 1.924, 16.757], [5.807, 3.859, 16.721], [5.807, 7.728, 16.721], [1.938, 3.859, 16.721], [1.938, 7.728, 16.721], [1.939, 1.923, 18.07], [1.939, 5.792, 18.07], [5.808, 1.923, 18.07], [5.808, 5.792, 18.07], [1.94, 3.858, 19.381], [1.94, 7.727, 19.381], [5.809, 3.858, 19.381], [5.809, 7.727, 19.381], [3.875, 1.922, 19.381], [3.875, 5.792, 19.381], [0.006, 1.922, 19.381], [0.006, 5.792, 19.381], [0.006, 7.725, 20.695], [0.006, 3.856, 20.695], [3.875, 7.725, 20.695], [3.875, 3.856, 20.695], [0.006, 1.921, 22.005], [0.006, 5.79, 22.005], [3.875, 1.921, 22.005], [3.875, 5.79, 22.005], [1.941, 7.724, 22.042], [1.941, 3.855, 22.042], [5.81, 7.724, 22.042], [5.81, 3.855, 22.042]]}, "structure_relaxed_in_r2scan": {"lattice_angstrom": [[7.738, 0.0, 0.0], [0.0, 7.738, 0.0], [0.005, -0.015, 37.362]], "species": ["Ni", "Ni", "Ni", "Ni", "Si", "Si", "Si", "Si", "Si", "Si", "Si", "Si", "Ni", "Ni", "Ni", "Ni", "P", "P", "P", "P", "Al", "Al", "Al", "Al", "P", "P", "P", "P", "Al", "Al", "Al", "Al", "P", "P", "P", "P", "Al", "Al", "Al", "Al", "P", "P", "P", "P", "Al", "Al", "Al", "Al", "P", "P", "P", "P", "Al", "Al", "Al", "Al", "P", "P", "P", "P", "Al", "Al", "Al", "Al", "P", "P", "P", "P", "Al", "Al", "Al", "Al", "P", "P", "P", "P", "Al", "Al", "Al", "Al", "P", "P", "P", "P", "Ni", "Ni", "Ni", "Ni", "Si", "Si", "Si", "Si", "Si", "Si", "Si", "Si", "Ni", "Ni", "Ni", "Ni", "Si", "Si", "Si", "Si", "Si", "Si", "Si", "Si", "Ni", "Ni", "Ni", "Ni", "Si", "Si", "Si", "Si", "Si", "Si", "Si", "Si", "Ni", "Ni", "Ni", "Ni", "Si", "Si", "Si", "Si", "Si", "Si", "Si", "Si"], "cartesian_positions_angstrom": [[1.933, 5.808, -14.097], [5.802, 5.808, -14.097], [1.933, 1.939, -14.097], [5.802, 1.939, -14.097], [1.933, 7.743, -12.725], [1.933, 3.874, -12.725], [5.802, 7.743, -12.725], [5.802, 3.874, -12.725], [3.868, 5.809, -12.73], [-0.002, 5.809, -12.73], [3.868, 1.939, -12.73], [-0.002, 1.939, -12.73], [3.868, 3.874, -11.54], [-0.002, 3.874, -11.54], [3.868, 7.743, -11.54], [-0.002, 7.743, -11.54], [3.868, 5.808, -10.256], [-0.001, 5.808, -10.256], [-0.001, 1.938, -10.256], [3.868, 1.938, -10.256], [5.803, 5.806, -8.912], [1.934, 5.806, -8.912], [5.803, 1.936, -8.912], [1.934, 1.936, -8.912], [1.934, 0.002, -7.535], [5.804, 0.002, -7.535], [5.804, 3.871, -7.535], [1.934, 3.871, -7.535], [3.869, 3.87, -6.162], [3.869, 0.0, -6.161], [-0.0, 3.87, -6.162], [-0.0, 0.0, -6.162], [3.869, 5.804, -4.788], [3.869, 1.935, -4.788], [0.0, 5.804, -4.788], [0.0, 1.935, -4.788], [5.804, 1.935, -3.42], [5.804, 5.804, -3.42], [1.935, 1.935, -3.42], [1.935, 5.804, -3.42], [5.804, 3.869, -2.052], [5.804, 0.0, -2.052], [1.935, 3.869, -2.052], [1.935, 0.0, -2.052], [0.0, 0.0, -0.684], [0.0, 3.869, -0.684], [3.869, 0.0, -0.684], [3.869, 3.869, -0.684], [0.0, 1.935, 0.684], [0.0, 5.804, 0.684], [3.869, 1.935, 0.684], [3.869, 5.804, 0.684], [1.935, 5.804, 2.052], [1.935, 1.935, 2.052], [5.804, 5.804, 2.052], [5.804, 1.935, 2.052], [1.935, 0.0, 3.42], [1.935, 3.869, 3.42], [5.804, 0.0, 3.42], [5.804, 3.869, 3.42], [3.869, 3.869, 4.788], [3.869, 0.0, 4.788], [7.738, 3.869, 4.788], [7.738, 0.0, 4.788], [3.869, 5.803, 6.161], [3.869, 1.934, 6.161], [7.739, 5.803, 6.16], [7.739, 1.934, 6.16], [5.804, 1.932, 7.535], [1.935, 1.932, 7.535], [1.935, 5.801, 7.535], [5.804, 5.801, 7.535], [5.804, 3.866, 8.91], [1.934, 3.866, 8.91], [1.934, 7.736, 8.91], [5.804, -0.003, 8.91], [3.869, 3.865, 10.288], [3.869, -0.004, 10.287], [7.738, -0.004, 10.287], [-0.0, 3.865, 10.287], [3.87, 1.93, 11.633], [3.87, 5.799, 11.633], [0.001, 1.93, 11.633], [0.001, 5.799, 11.633], [5.805, 1.926, 12.919], [1.936, 5.796, 12.919], [1.936, 1.926, 12.919], [5.805, 5.796, 12.919], [1.936, 3.861, 14.104], [5.805, 3.861, 14.104], [1.936, 7.73, 14.104], [5.805, 7.73, 14.104], [0.001, 1.925, 14.109], [0.001, 5.794, 14.109], [3.871, 1.925, 14.109], [3.871, 5.794, 14.109], [0.002, 3.86, 15.478], [0.002, 7.729, 15.478], [3.871, 3.86, 15.478], [3.871, 7.729, 15.478], [3.872, 5.794, 16.761], [3.872, 1.925, 16.761], [0.003, 5.794, 16.761], [0.003, 1.925, 16.761], [5.806, 3.859, 16.734], [5.806, 7.728, 16.734], [1.937, 3.859, 16.734], [1.937, 7.728, 16.734], [1.938, 1.924, 18.075], [1.938, 5.794, 18.075], [5.807, 1.924, 18.075], [5.807, 5.793, 18.075], [1.938, 3.858, 19.373], [1.938, 7.728, 19.373], [5.807, 3.858, 19.373], [5.807, 7.728, 19.373], [3.872, 1.924, 19.373], [3.872, 5.793, 19.373], [0.003, 1.924, 19.373], [0.003, 5.793, 19.373], [0.003, 7.727, 20.671], [0.003, 3.858, 20.671], [3.873, 7.727, 20.671], [3.873, 3.858, 20.671], [0.003, 1.923, 21.983], [0.003, 5.793, 21.983], [3.873, 1.923, 21.983], [3.873, 5.793, 21.983], [1.938, 7.728, 22.011], [1.938, 3.858, 22.011], [5.807, 7.728, 22.011], [5.807, 3.858, 22.011]]}}], "notes_on_the_results": {"notes": ["in cell 1 the two interfaces together are rich in the semiconductor's anions, as the search could choose among a face's endings and add atoms; a real contact with fewer to draw on could have another barrier", "the search could add or remove atoms at the chemical potentials given, as if from a reservoir, and the interface energy includes what that gained; had the two crystals been their only source, with pure elements left over, the same cells would give 1.21 J/m², or less if those elements reacted in turn"]}, "run_times": ["structure search with the learned potential PET-MAD, 3 runs (127 to 159 atoms): 748 to 898 s each on 16 vCPUs (AMD EPYC).", "r²SCAN relaxation in our DFT code (132 atoms): 80 s on 16 vCPUs (AMD EPYC).", "r²SCAN single point in our DFT code (132 atoms): 394 s on 16 vCPUs (AMD EPYC)."]}